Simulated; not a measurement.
{"series": "Hf0.5Zr0.5O2 with n Y on cation sites and n F on anion sites, in a cell of 32 formula units, stress-free", "what_changes": "the number n", "about": "These values are gathered from the members' own records, and the series may have further members that aren't given here. A pair of members is compared in the methods that have both. The methods disagree on it if two put it in opposite orders, each by more than any stated margin, and it's otherwise too close to tell if one is within that margin. Signs are counted likewise. A percentage is null where the mean size is within the margin. Agreement between methods doesn't show that they're right.", "quantities": [{"quantity": "the monoclinic (P2₁/c) phase's energy over the polar phase's, in meV per formula unit", "methods_and_checks": ["DFT, from structures that the learned potential PET-MAD proposed. Each semilocal functional has its own relaxations, and any other method is a single point on those of r²SCAN+rVV10. The nearest checks against measurements follow, for r²SCAN+rVV10. The tetragonal phase's energy over the monoclinic's at 0 K, against the heats of that change in hot HfO2 and ZrO2: 28% too high on 2 values (mark 30%); the change is 98% off. This missed our marks. Whether the dopants with which one lab found a high remanent polarisation (Y, La, Sr, Ba, Nd, Sm and Er) favour polar over monoclinic HfO2, at 6.25%, more than those with a low one (Al, Ga, In, Mg, Co and Ni): 42 of 42 pairs go the right way. This met our marks. The order within either group wasn't tested. Which way HfO2's phases move with more Y, Sr, Ba, Mg or Ce, against experiment: 5 of 6 go the right way. This met our marks. The wrong one is Mg's."], "members": [{"member": "n = 0 (Hf16Zr16O64)", "r²SCAN+rVV10": -38.9, "r²SCAN": -55.7, "PBEsol": -56.4, "LDA": -44.2, "HSE06": -65.6}, {"member": "n = 1 (Zr16Hf15YO63F)", "r²SCAN+rVV10": -35.6, "r²SCAN": -52.3, "PBEsol": -53.2, "LDA": -40.8, "HSE06": -62.7}, {"member": "n = 2 (Hf15Zr15Y2O62F2)", "r²SCAN+rVV10": -30.0, "r²SCAN": -47.0, "PBEsol": -48.2, "LDA": -35.2, "HSE06": -58.7}, {"member": "n = 4 (Hf14Zr14Y4O60F4)", "r²SCAN+rVV10": -29.2, "r²SCAN": -45.5, "PBEsol": -47.4, "LDA": -35.0, "HSE06": -58.2}], "agreement": {"margin": 2.0, "all methods": {"on_each_member's_sign": {"agree": 4, "disagree": 0}, "on_each_pair's_order": {"agree": 5, "disagree": 0, "too_close_to_tell": 1}}, "r²SCAN against r²SCAN+rVV10": {"on_each_member's_sign": {"agree": 4, "disagree": 0}, "on_each_pair's_order": {"agree": 5, "disagree": 0, "too_close_to_tell": 1}, "mean_difference": -16.7, "mean_absolute_difference_as_percent_of_the_mean_size": 50.0, "mean_absolute_difference_in_changes_between_members_as_percent_of_their_mean_size": 6.3}, "PBEsol against r²SCAN+rVV10": {"on_each_member's_sign": {"agree": 4, "disagree": 0}, "on_each_pair's_order": {"agree": 5, "disagree": 0, "too_close_to_tell": 1}, "mean_difference": -17.9, "mean_absolute_difference_as_percent_of_the_mean_size": 53.5, "mean_absolute_difference_in_changes_between_members_as_percent_of_their_mean_size": 7.8}, "LDA against r²SCAN+rVV10": {"on_each_member's_sign": {"agree": 4, "disagree": 0}, "on_each_pair's_order": {"agree": 5, "disagree": 0, "too_close_to_tell": 1}, "mean_difference": -5.38, "mean_absolute_difference_as_percent_of_the_mean_size": 16.1, "mean_absolute_difference_in_changes_between_members_as_percent_of_their_mean_size": 5.5}, "HSE06 against r²SCAN+rVV10": {"on_each_member's_sign": {"agree": 4, "disagree": 0}, "on_each_pair's_order": {"agree": 5, "disagree": 0, "too_close_to_tell": 1}, "mean_difference": -27.9, "mean_absolute_difference_as_percent_of_the_mean_size": 83.4, "mean_absolute_difference_in_changes_between_members_as_percent_of_their_mean_size": 24.5}}}, {"quantity": "the tetragonal (P4₂/nmc) phase's energy over the polar phase's, in meV per formula unit", "methods_and_checks": ["DFT, from structures that the learned potential PET-MAD proposed. Each semilocal functional has its own relaxations, and any other method is a single point on those of r²SCAN+rVV10. The nearest checks against measurements follow, for r²SCAN+rVV10. The tetragonal phase's energy over the monoclinic's at 0 K, against the heats of that change in hot HfO2 and ZrO2: 28% too high on 2 values (mark 30%); the change is 98% off. This missed our marks. Whether the dopants with which one lab found a high remanent polarisation (Y, La, Sr, Ba, Nd, Sm and Er) favour polar over monoclinic HfO2, at 6.25%, more than those with a low one (Al, Ga, In, Mg, Co and Ni): 42 of 42 pairs go the right way. This met our marks. The order within either group wasn't tested. Which way HfO2's phases move with more Y, Sr, Ba, Mg or Ce, against experiment: 5 of 6 go the right way. This met our marks. The wrong one is Mg's."], "members": [{"member": "n = 0 (Hf16Zr16O64)", "r²SCAN+rVV10": 53.9, "r²SCAN": 56.4, "PBEsol": 50.5, "LDA": 39.2, "HSE06": 54.2}, {"member": "n = 1 (Zr16Hf15YO63F)", "r²SCAN+rVV10": 52.3, "r²SCAN": 54.9, "PBEsol": 49.2, "LDA": 37.3, "HSE06": 53.4}, {"member": "n = 2 (Hf15Zr15Y2O62F2)", "note": "Its own record lists a doubt. Of the Hf and Zr that could have eight bonds in the tetragonal cell, fewer keep them in r²SCAN (57%) than in r²SCAN+rVV10 (87%). So that cell has distorted there, and part of the difference between the functionals is one of structure.", "r²SCAN+rVV10": 48.6, "PBEsol": 45.1, "LDA": 33.7, "HSE06": 49.6}, {"member": "n = 4 (Hf14Zr14Y4O60F4)", "note": "Its own record lists a doubt. Of the Hf and Zr that could have eight bonds in the tetragonal cell, fewer keep them in PBEsol (32%) than in r²SCAN+rVV10 (79%). So that cell has distorted there, and part of the difference between the functionals is one of structure.", "r²SCAN+rVV10": 34.2, "r²SCAN": 37.3, "LDA": 17.9, "HSE06": 36.3}]}, {"quantity": "the polar phase's gap, in eV", "methods_and_checks": ["DFT, from structures that the learned potential PET-MAD proposed. Each semilocal functional has its own relaxations, and any other method is a single point on those of r²SCAN+rVV10. The gap counts a defect's level. The nearest checks against measurements follow. The HSE06 gap, against a film of Hf0.5Zr0.5O2: 6% too high on 1 value (mark 10%). This met our marks."], "members": [{"member": "n = 0 (Hf16Zr16O64)", "r²SCAN+rVV10": 4.58, "r²SCAN": 4.58, "PBEsol": 4.03, "LDA": 4.05, "HSE06": 5.72}, {"member": "n = 1 (Zr16Hf15YO63F)", "r²SCAN+rVV10": 4.57, "r²SCAN": 4.57, "PBEsol": 4.02, "LDA": 4.04, "HSE06": 5.7}, {"member": "n = 2 (Hf15Zr15Y2O62F2)", "r²SCAN+rVV10": 4.58, "r²SCAN": 4.58, "PBEsol": 4.03, "LDA": 4.05, "HSE06": 5.71}, {"member": "n = 4 (Hf14Zr14Y4O60F4)", "r²SCAN+rVV10": 4.59, "r²SCAN": 4.59, "PBEsol": 4.05, "LDA": 4.06, "HSE06": 5.72}], "agreement": {"margin": 0.03, "all methods": {"on_each_member's_sign": {"agree": 4, "disagree": 0}, "on_each_pair's_order": {"agree": 0, "disagree": 0, "too_close_to_tell": 6}}, "r²SCAN against r²SCAN+rVV10": {"on_each_member's_sign": {"agree": 4, "disagree": 0}, "on_each_pair's_order": {"agree": 0, "disagree": 0, "too_close_to_tell": 6}, "mean_difference": 0.0, "mean_absolute_difference_as_percent_of_the_mean_size": 0.0, "mean_absolute_difference_in_changes_between_members_as_percent_of_their_mean_size": null}, "PBEsol against r²SCAN+rVV10": {"on_each_member's_sign": {"agree": 4, "disagree": 0}, "on_each_pair's_order": {"agree": 0, "disagree": 0, "too_close_to_tell": 6}, "mean_difference": -0.548, "mean_absolute_difference_as_percent_of_the_mean_size": 12.0, "mean_absolute_difference_in_changes_between_members_as_percent_of_their_mean_size": null}, "LDA against r²SCAN+rVV10": {"on_each_member's_sign": {"agree": 4, "disagree": 0}, "on_each_pair's_order": {"agree": 0, "disagree": 0, "too_close_to_tell": 6}, "mean_difference": -0.53, "mean_absolute_difference_as_percent_of_the_mean_size": 11.6, "mean_absolute_difference_in_changes_between_members_as_percent_of_their_mean_size": null}, "HSE06 against r²SCAN+rVV10": {"on_each_member's_sign": {"agree": 4, "disagree": 0}, "on_each_pair's_order": {"agree": 0, "disagree": 0, "too_close_to_tell": 6}, "mean_difference": 1.13, "mean_absolute_difference_as_percent_of_the_mean_size": 24.7, "mean_absolute_difference_in_changes_between_members_as_percent_of_their_mean_size": null}}}, {"quantity": "the barrier to uniform reversal by the tetragonal structure, in meV per formula unit", "methods_and_checks": ["DFT, from structures that the learned potential PET-MAD proposed. Each semilocal functional has its own relaxations, and any other method is a single point on those of r²SCAN+rVV10. A barrier is its top over the starting state, so it leaves out the larger climb from any lower structure on the way. Barriers have no measured values. The nearest checks against measurements follow, for r²SCAN+rVV10. The steepest slope of a uniform reversal's energy against its polarisation, on the route where it's least, against the coercive fields along c of (111) HfO2 films with Ce, Y or Zr: 7.7 times as large on 5 values (mark 50%). This missed our marks. Films switch by nuclei and moving walls."], "members": [{"member": "n = 0 (Hf16Zr16O64)", "r²SCAN+rVV10": 62.2, "r²SCAN": 61.1, "PBEsol": 59.2, "LDA": 56.9, "HSE06": 59.4}, {"member": "n = 1 (Zr16Hf15YO63F)", "r²SCAN+rVV10": 60.4, "r²SCAN": 59.2, "PBEsol": 57.3, "LDA": 54.9, "HSE06": 57.8}, {"member": "n = 2 (Hf15Zr15Y2O62F2)", "r²SCAN+rVV10": 60.8, "r²SCAN": 59.3, "PBEsol": 57.5, "LDA": 55.5, "HSE06": 58.2}, {"member": "n = 4 (Hf14Zr14Y4O60F4)", "r²SCAN+rVV10": 43.4, "r²SCAN": 51.5, "PBEsol": 41.3, "LDA": 35.6, "HSE06": 43.6}], "agreement": {"margin": 2.0, "all methods": {"on_each_member's_sign": {"agree": 4, "disagree": 0}, "on_each_pair's_order": {"agree": 3, "disagree": 0, "too_close_to_tell": 3}}, "r²SCAN against r²SCAN+rVV10": {"on_each_member's_sign": {"agree": 4, "disagree": 0}, "on_each_pair's_order": {"agree": 3, "disagree": 0, "too_close_to_tell": 3}, "mean_difference": 1.08, "mean_absolute_difference_as_percent_of_the_mean_size": 5.2, "mean_absolute_difference_in_changes_between_members_as_percent_of_their_mean_size": 50.9}, "PBEsol against r²SCAN+rVV10": {"on_each_member's_sign": {"agree": 4, "disagree": 0}, "on_each_pair's_order": {"agree": 3, "disagree": 0, "too_close_to_tell": 3}, "mean_difference": -2.88, "mean_absolute_difference_as_percent_of_the_mean_size": 5.1, "mean_absolute_difference_in_changes_between_members_as_percent_of_their_mean_size": 6.5}, "LDA against r²SCAN+rVV10": {"on_each_member's_sign": {"agree": 4, "disagree": 0}, "on_each_pair's_order": {"agree": 3, "disagree": 0, "too_close_to_tell": 3}, "mean_difference": -5.97, "mean_absolute_difference_as_percent_of_the_mean_size": 10.5, "mean_absolute_difference_in_changes_between_members_as_percent_of_their_mean_size": 13.6}, "HSE06 against r²SCAN+rVV10": {"on_each_member's_sign": {"agree": 4, "disagree": 0}, "on_each_pair's_order": {"agree": 3, "disagree": 0, "too_close_to_tell": 3}, "mean_difference": -1.95, "mean_absolute_difference_as_percent_of_the_mean_size": 3.6, "mean_absolute_difference_in_changes_between_members_as_percent_of_their_mean_size": 15.8}}}, {"quantity": "the barrier to uniform reversal across the cation planes, in meV per formula unit", "methods_and_checks": ["DFT, from structures that the learned potential PET-MAD proposed. Each semilocal functional has its own relaxations, and any other method is a single point on those of r²SCAN+rVV10. A barrier is its top over the starting state, so it leaves out the larger climb from any lower structure on the way. Barriers have no measured values. The nearest checks against measurements follow, for r²SCAN+rVV10. The steepest slope of a uniform reversal's energy against its polarisation, on the route where it's least, against the coercive fields along c of (111) HfO2 films with Ce, Y or Zr: 7.7 times as large on 5 values (mark 50%). This missed our marks. Films switch by nuclei and moving walls."], "members": [{"member": "n = 0 (Hf16Zr16O64)", "r²SCAN+rVV10": 148.2, "r²SCAN": 161.8, "PBEsol": 152.4, "LDA": 148.3, "HSE06": 181.5}, {"member": "n = 1 (Zr16Hf15YO63F)", "r²SCAN+rVV10": 144.4, "r²SCAN": 157.1, "PBEsol": 148.8, "LDA": 145.8, "HSE06": 176.8}, {"member": "n = 2 (Hf15Zr15Y2O62F2)", "r²SCAN+rVV10": 141.2, "r²SCAN": 153.0, "PBEsol": 145.5, "LDA": 143.6, "HSE06": 172.1}, {"member": "n = 4 (Hf14Zr14Y4O60F4)", "r²SCAN+rVV10": 141.7, "r²SCAN": 151.6, "PBEsol": 144.6, "LDA": 144.9, "HSE06": 169.9}], "agreement": {"margin": 2.0, "all methods": {"on_each_member's_sign": {"agree": 4, "disagree": 0}, "on_each_pair's_order": {"agree": 4, "disagree": 0, "too_close_to_tell": 2}}, "r²SCAN against r²SCAN+rVV10": {"on_each_member's_sign": {"agree": 4, "disagree": 0}, "on_each_pair's_order": {"agree": 5, "disagree": 0, "too_close_to_tell": 1}, "mean_difference": 12.0, "mean_absolute_difference_as_percent_of_the_mean_size": 8.3, "mean_absolute_difference_in_changes_between_members_as_percent_of_their_mean_size": 50.6}, "PBEsol against r²SCAN+rVV10": {"on_each_member's_sign": {"agree": 4, "disagree": 0}, "on_each_pair's_order": {"agree": 5, "disagree": 0, "too_close_to_tell": 1}, "mean_difference": 3.95, "mean_absolute_difference_as_percent_of_the_mean_size": 2.7, "mean_absolute_difference_in_changes_between_members_as_percent_of_their_mean_size": 19.4}, "LDA against r²SCAN+rVV10": {"on_each_member's_sign": {"agree": 4, "disagree": 0}, "on_each_pair's_order": {"agree": 4, "disagree": 0, "too_close_to_tell": 2}, "mean_difference": 1.78, "mean_absolute_difference_as_percent_of_the_mean_size": 1.2, "mean_absolute_difference_in_changes_between_members_as_percent_of_their_mean_size": 43.5}, "HSE06 against r²SCAN+rVV10": {"on_each_member's_sign": {"agree": 4, "disagree": 0}, "on_each_pair's_order": {"agree": 5, "disagree": 0, "too_close_to_tell": 1}, "mean_difference": 31.2, "mean_absolute_difference_as_percent_of_the_mean_size": 21.7, "mean_absolute_difference_in_changes_between_members_as_percent_of_their_mean_size": 70.9}}}, {"quantity": "the barrier on the lowest free path found, in meV per formula unit", "methods_and_checks": ["DFT, from structures that the learned potential PET-MAD proposed. Each semilocal functional has its own relaxations, and any other method is a single point on those of r²SCAN+rVV10. A barrier is its top over the starting state, so it leaves out the larger climb from any lower structure on the way. On a free path the rows of atoms needn't reverse in step, so its barrier depends on the cell's size. The main method is r²SCAN+rVV10. The other methods have only the saddle that is highest in the main one. Barriers have no measured values. The nearest checks against measurements follow, for r²SCAN+rVV10. The steepest slope of a uniform reversal's energy against its polarisation, on the route where it's least, against the coercive fields along c of (111) HfO2 films with Ce, Y or Zr: 7.7 times as large on 5 values (mark 50%). This missed our marks. Films switch by nuclei and moving walls."], "members": [{"member": "n = 0 (Hf16Zr16O64)", "r²SCAN+rVV10": 56.8, "r²SCAN": 61.4, "PBEsol": 56.3, "LDA": 55.9}, {"member": "n = 1 (Zr16Hf15YO63F)", "r²SCAN+rVV10": 54.9, "r²SCAN": 59.1, "PBEsol": 54.2, "LDA": 54.1}, {"member": "n = 2 (Hf15Zr15Y2O62F2)", "r²SCAN+rVV10": 47.6, "r²SCAN": 52.0, "PBEsol": 47.8, "LDA": 47.1, "HSE06": 57.9}, {"member": "n = 4 (Hf14Zr14Y4O60F4)", "r²SCAN+rVV10": 40.8, "r²SCAN": 42.1, "PBEsol": 38.0, "LDA": 31.2, "HSE06": 40.9}]}, {"quantity": "the polarisation that reverses by the tetragonal structure, in μC/cm²", "methods_and_checks": ["DFT, from structures that the learned potential PET-MAD proposed. Each semilocal functional has its own relaxations, and any other method is a single point on those of r²SCAN+rVV10. The nearest checks against measurements follow, for r²SCAN+rVV10. The polarisation by the tetragonal route, against spontaneous ones inferred from Y-doped HfO2 films: 12% off on 3 values (mark 20%). This met our marks. That polarisation, against √3 times the remanent one of (111) HfO2 films with Ce, Y or Zr: 2.1 times as large on 5 values (mark 20%); the changes are 46% off; 2 of 2 go the right way. This missed our marks. A remanent value counts only the part of a film that is polar and switches."], "members": [{"member": "n = 0 (Hf16Zr16O64)", "r²SCAN+rVV10": 53.8, "r²SCAN": 52.0, "PBEsol": 54.5, "LDA": 56.7}, {"member": "n = 1 (Zr16Hf15YO63F)", "r²SCAN+rVV10": 51.9, "r²SCAN": 50.2, "PBEsol": 52.6, "LDA": 54.7}, {"member": "n = 2 (Hf15Zr15Y2O62F2)", "r²SCAN+rVV10": 50.1, "r²SCAN": 48.3, "PBEsol": 50.7, "LDA": 52.7}, {"member": "n = 4 (Hf14Zr14Y4O60F4)", "r²SCAN+rVV10": 46.8, "r²SCAN": 45.3, "PBEsol": 47.4, "LDA": 49.0}], "agreement": {"margin": 0.3, "all methods": {"on_each_member's_sign": {"agree": 4, "disagree": 0}, "on_each_pair's_order": {"agree": 6, "disagree": 0}}, "r²SCAN against r²SCAN+rVV10": {"on_each_member's_sign": {"agree": 4, "disagree": 0}, "on_each_pair's_order": {"agree": 6, "disagree": 0}, "mean_difference": -1.7, "mean_absolute_difference_as_percent_of_the_mean_size": 3.4, "mean_absolute_difference_in_changes_between_members_as_percent_of_their_mean_size": 4.4}, "PBEsol against r²SCAN+rVV10": {"on_each_member's_sign": {"agree": 4, "disagree": 0}, "on_each_pair's_order": {"agree": 6, "disagree": 0}, "mean_difference": 0.65, "mean_absolute_difference_as_percent_of_the_mean_size": 1.3, "mean_absolute_difference_in_changes_between_members_as_percent_of_their_mean_size": 1.8}, "LDA against r²SCAN+rVV10": {"on_each_member's_sign": {"agree": 4, "disagree": 0}, "on_each_pair's_order": {"agree": 6, "disagree": 0}, "mean_difference": 2.63, "mean_absolute_difference_as_percent_of_the_mean_size": 5.2, "mean_absolute_difference_in_changes_between_members_as_percent_of_their_mean_size": 10.1}}}, {"quantity": "the polarisation that reverses across the cation planes, in μC/cm²", "methods_and_checks": ["DFT, from structures that the learned potential PET-MAD proposed. Each semilocal functional has its own relaxations, and any other method is a single point on those of r²SCAN+rVV10. The nearest checks against measurements follow, for r²SCAN+rVV10. The polarisation by the tetragonal route, against spontaneous ones inferred from Y-doped HfO2 films: 12% off on 3 values (mark 20%). This met our marks. That polarisation, against √3 times the remanent one of (111) HfO2 films with Ce, Y or Zr: 2.1 times as large on 5 values (mark 20%); the changes are 46% off; 2 of 2 go the right way. This missed our marks. A remanent value counts only the part of a film that is polar and switches."], "members": [{"member": "n = 0 (Hf16Zr16O64)", "r²SCAN+rVV10": 67.3, "r²SCAN": 68.5, "PBEsol": 67.0, "LDA": 66.7}, {"member": "n = 1 (Zr16Hf15YO63F)", "r²SCAN+rVV10": 66.3, "r²SCAN": 67.5, "PBEsol": 66.1, "LDA": 65.9}, {"member": "n = 2 (Hf15Zr15Y2O62F2)", "r²SCAN+rVV10": 65.2, "r²SCAN": 66.4, "PBEsol": 65.0, "LDA": 64.9}, {"member": "n = 4 (Hf14Zr14Y4O60F4)", "r²SCAN+rVV10": 64.1, "r²SCAN": 65.1, "PBEsol": 63.9, "LDA": 64.1}], "agreement": {"margin": 0.3, "all methods": {"on_each_member's_sign": {"agree": 4, "disagree": 0}, "on_each_pair's_order": {"agree": 6, "disagree": 0}}, "r²SCAN against r²SCAN+rVV10": {"on_each_member's_sign": {"agree": 4, "disagree": 0}, "on_each_pair's_order": {"agree": 6, "disagree": 0}, "mean_difference": 1.15, "mean_absolute_difference_as_percent_of_the_mean_size": 1.7, "mean_absolute_difference_in_changes_between_members_as_percent_of_their_mean_size": 5.6}, "PBEsol against r²SCAN+rVV10": {"on_each_member's_sign": {"agree": 4, "disagree": 0}, "on_each_pair's_order": {"agree": 6, "disagree": 0}, "mean_difference": -0.225, "mean_absolute_difference_as_percent_of_the_mean_size": 0.3, "mean_absolute_difference_in_changes_between_members_as_percent_of_their_mean_size": 2.8}, "LDA against r²SCAN+rVV10": {"on_each_member's_sign": {"agree": 4, "disagree": 0}, "on_each_pair's_order": {"agree": 6, "disagree": 0}, "mean_difference": -0.325, "mean_absolute_difference_as_percent_of_the_mean_size": 0.5, "mean_absolute_difference_in_changes_between_members_as_percent_of_their_mean_size": 17.8}}}]}